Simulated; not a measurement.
{"formula": "BaZnBi3", "space_group": "Pmn2_1", "property": "Bader charges", "method": {"name": "r²SCAN+rVV10, with Bader's analysis of the density", "program": "our DFT code", "known_error": "In our tests on over 100 crystals, our DFT code's and VASP's mean charges of an element differed by 0.01 e in the median, and by about 0.3 e at most, in perchlorates, where our DFT code's match a calculation with all the electrons."}, "notes": ["Sites are numbered by element in the order of the structure's list, and are given only where an element's atoms differ by 0.05 e or more.", "A Bader charge is not an oxidation state: in a salt it's usually smaller, and in an alloy it also counts how the atoms share the space.", "Our own script averages the atoms' charges, and gives any maximum of the density on a bond between two like atoms of a non-metal or metalloid to those atoms.", "Electrons between the atoms, as in an electride, count as an atom's unless the density has a maximum there.", "The values leave out spin–orbit coupling."], "values": {"mean_charges_e": {"Ba": 1.26, "Zn": 0.06, "Bi": -0.44}, "charges_of_unlike_sites_e": {"Bi1": -0.39, "Bi2": -0.47}, "mean_basin_volumes_Å3": {"Ba": 28.9, "Zn": 19.9, "Bi": 37.4}}, "structure": {"cell": {"a": 6.931, "b": 6.952, "c": 6.68}, "sites": [["Ba", "2a", 0, 0.2102, 0], ["Zn", "2a", 0, 0.6169, 0.3207], ["Bi", "2a", 0, 0.898, 0.6081], ["Bi", "4b", 0.2508, 0.3073, 0.4759]], "relaxed_in": "r²SCAN+rVV10", "starting_structure": "a calculated one from the Alexandria database"}, "ground_state": {"method": "r²SCAN+rVV10", "program": "our DFT code", "energy_above_hull_meV_per_atom": 105, "magnetic_order": "none"}, "run_times": {"this_property": ["Our DFT code, r²SCAN+rVV10 single point with Bader charges (10 atoms, 250 k-points): 23 s on 16 vCPUs (AMD EPYC)."]}}